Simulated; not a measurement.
{"formula": "Hf5NbRh4", "space_group": "P4/mmm", "property": "relaxed structure and formation energy", "method": {"name": "r²SCAN", "program": "dft", "known_error": "On alloys and other crystals with few anions or none in our tests, it missed measured formation enthalpies by 0.05 eV per atom and volumes by 1.5% on average. Its competing phases and elements may have used any of our builds. Put on one zero, their energies agreed within 0.13 meV per atom in nine of ten, but about one magnetic run in fifty ended in another state."}, "notes": ["A learned potential took the relaxation's first steps, and DFT finished it. No distortion of lower symmetry was looked for, except any that an order of spins or orbitals brings, so the crystal may be unstable against one.", "The values with spin–orbit coupling rest on a further run, with no atom moved. All the others leave it out.", "The hull is built from a list of measured and predicted phases of these elements, in the same method. Most of those were relaxed by a learned potential and then loosely by DFT, which in a few left the potential's cell as it was.", "In our tests the cohesive energies of 22 transition metals missed by 0.4 eV per atom on average, and a compound carries its elements' errors in proportion.", "The states at the Fermi level are averaged over about 0.1 eV.", "A label such as Hf1 counts that element's sites, in the structure's order.", "The formation energy is relative to hcp Hf, bcc Nb and fcc Rh.", "Our list of phases has no other structure of this formula, so none was compared."], "structure": {"cell": {"a": 3.306, "c": 16.195}, "sites": [["Hf", "1a", 0, 0, 0], ["Hf", "2g", 0, 0, 0.1954], ["Hf", "2g", 0, 0, 0.3923], ["Nb", "1d", 0.5, 0.5, 0.5], ["Rh", "2h", 0.5, 0.5, 0.0965], ["Rh", "2h", 0.5, 0.5, 0.2877]], "relaxed_in": "r²SCAN", "before_relaxation": {"source": "a calculated one from the Alexandria database", "space_group": "P4/mmm", "cell": {"a": 3.319, "c": 16.275}, "sites": [["Hf", "1a", 0, 0, 0], ["Hf", "2g", 0, 0, 0.196], ["Hf", "2g", 0, 0, 0.3929], ["Nb", "1d", 0.5, 0.5, 0.5], ["Rh", "2h", 0.5, 0.5, 0.097], ["Rh", "2h", 0.5, 0.5, 0.2885]]}}, "values": {"formation_energy_eV_per_atom": -0.721, "energy_above_hull_meV_per_atom": 43, "cohesive_energy_eV_per_atom": 6.72, "band_gap_eV": 0.0, "states_at_fermi_level_per_eV_per_atom": 0.72, "unenhanced_sommerfeld_coefficient_mJ_per_K2_per_mol_of_atoms": 1.71, "density_g_per_cm3": 13.11, "volume_Å3_per_atom": 17.7, "magnetic_order": "none", "formation_energy_with_spin_orbit_eV_per_atom": -0.728, "band_gap_with_spin_orbit_eV": 0.0, "states_at_fermi_level_with_spin_orbit_per_eV_per_atom": 0.72, "dimensions_of_bonding": 3, "is_polar": false, "nearest_neighbours_Å": {"Hf–Rh": 2.77, "Hf–Nb": 2.92}, "neighbours": {"Hf1": "8 Rh at 2.81 Å and 6 Hf (2 at 3.16 and 4 at 3.31 Å)", "Hf2": "8 Rh (4 at 2.77 and 4 at 2.83 Å) and 6 Hf (1 at 3.16, 1 at 3.19 and 4 at 3.31 Å)", "Hf3": "4 Rh at 2.89 Å, 4 Nb at 2.92 Å and 6 Hf (1 at 3.19, 4 at 3.31 and 1 at 3.49 Å)", "Nb": "8 Hf at 2.92 Å and 4 Nb at 3.31 Å", "Rh1": "8 Hf (4 at 2.81 and 4 at 2.83 Å) and 6 Rh (1 at 3.10, 1 at 3.12 and 4 at 3.31 Å)", "Rh2": "8 Hf (4 at 2.77 and 4 at 2.89 Å) and 5 Rh (1 at 3.10 and 4 at 3.31 Å)"}, "shortest_distances_of_other_pairs_Å": {"Nb–Rh": 3.44}, "lowest_mixture_of_other_formulas": [{"formula": "HfRh", "space_group": "Cmcm", "share_of_atoms": 0.6, "formation_energy_eV_per_atom": -0.946, "structure_is_by_analogy": true}, {"formula": "Hf2Nb2Rh", "space_group": "I4/mmm", "share_of_atoms": 0.25, "formation_energy_eV_per_atom": -0.403, "structure_is_from": "Alexandria"}, {"formula": "Hf2Rh", "space_group": "Fd-3m", "share_of_atoms": 0.15, "formation_energy_eV_per_atom": -0.639, "structure_is_from": "the Materials Project"}], "energy_above_that_mixture_meV_per_atom": 43}, "notes_on_the_results": {"notes": ["No lower state came from starting with parallel or opposed spins. The first, coarse run had moments, which died in the relaxation."]}, "run_times": {"relaxation_and_ground_state": ["The learned potential PET-MAD, first guess at the structure, which DFT may not use (10 atoms): 10 s on 4 vCPUs (Intel Xeon).", "r²SCAN single point, 6 runs (10 atoms): from 13 s (256 k-points, light settings) to 29 s (256 k-points, spin-polarised, light settings) on 4 vCPUs (AMD EPYC), summing to 2.1 min.", "r²SCAN single point, 4 runs (20 atoms, 128 k-points, spin-polarised, light settings): 18 to 24 s each on 16 vCPUs (AMD EPYC), summing to 87 s.", "r²SCAN relaxation, 2 runs (10 atoms, 256 k-points, spin-polarised, 5 steps): 23 to 27 s each on 16 vCPUs (AMD EPYC).", "r²SCAN single point with band energies (10 atoms, 288 k-points, bands at 141 k-points): 14 s on 16 vCPUs (AMD EPYC).", "r²SCAN single point with density of states (10 atoms, 98 k-points, 784-point k-mesh for the density of states): 23 s on 4 vCPUs (AMD EPYC).", "r²SCAN+SOC single point with density of states (10 atoms, 98 k-points, 784-point k-mesh for the density of states): 27 s on 16 vCPUs (AMD EPYC).", "Together these used 58 vCPU-minutes."]}}